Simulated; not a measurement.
{"material": "bilayer HgCdAsBr", "family": "bilayers of layered halides, oxides and other crystals", "design": {"layer": "HgCdAsBr"}, "joint": "bilayer HgCdAsBr", "method": "Two layers in vacuum, at 0 K, with their atoms and lattice relaxed in r²SCAN+rVV10 (PAW, 500 eV, and 700 eV for the lattice). They are also pressed up to 1.2 Å closer and relaxed again, and the lower minimum is kept. Stiffnesses are those between the layers' centres of mass, with each plane of atoms free to move as a whole, and that for shear is the mean of two directions. The parted layers keep the joint's lattice. Where a crystal has two unlike gaps that alternate, only one is calculated. Band gaps are found on a k-mesh, where any spin–orbit shift is r²SCAN's, and any shift to HSE06 is interpolated from a mesh that may be coarser. Energies and forces have no spin–orbit coupling or dipole correction. No other stacking, magnetic order or charge-density wave is sought.", "check_against_measurements": {"summary": "The gap was compared with those of 43 bulk crystals (Crystallography Open Database), 36 of them with halogens outermost. On the 40 that gave a value it was 0.02 Å too wide on average, and 0.11 Å off in a change between two of them, against 1.0 Å for predicting none. Only three had gaps under 2 Å, which came out about 0.16 Å too narrow, and without them the error is 0.09 Å against 0.46. All but one had at most 8 atoms in a layer's cell, as only half of the list does. The comparison leaves out hydroxides, which are unchecked, and five layers with pnictogens outermost that had been compared earlier, one of which was 1.1 Å wider than its bulk crystal. The stiffnesses were compared with 13 crystals' each, nearly all from a bulk crystal's elastic constants or vibrations, which needn't be a bilayer's. A change in the shear stiffness was off by a factor of 2.3, against 2.7 for predicting none, and one in the normal stiffness by a factor of 2.6, which is no better than predicting none. Without that same pnictogen the factors are 1.5 and 1.9. The work of separation is unchecked.", "properties": {"gap between the layers": {"bar": "met", "least_change_taken_as_resolved": "0.35 Å"}}, "failed": {"normal stiffness": "an error in a change of 0.96 in the logarithm, against a bar of 0.25 and 0.88 for predicting no change"}}, "start": "The layers began as they lie in a library's structure of the crystal, in space group 51, which a learned potential had relaxed. Their gap began at 0.51 Å. Once relaxed, they were pressed 1.2 Å closer and relaxed again, which led to the same energy, within 0.002 J/m².", "spins": "The calculation has no spin polarisation.", "k_mesh": [12, 5], "values": {"normal_stiffness_GPa_per_nm": 33.2, "breathing_mode_per_cm": 16.7, "breathing_mode_share_of_rigid_motion": 0.89, "shear_stiffness_GPa_per_nm": 9.8, "shear_modes_per_cm": [8.4, 9.9], "gap_between_outermost_nuclei_angstrom": 0.217, "nearest_atoms": "Hg–Br", "nearest_distance_angstrom": 3.3, "work_of_separation_J_per_m2": 0.362, "rigid_pull_angstrom_and_J_per_m2": [[-0.3655, 0.0473], [-0.1855, 0.0108], [-0.0055, 0.0], [0.1745, 0.0074], [0.3545, 0.0267], [0.5345, 0.053], [0.7145, 0.0828], [0.8945, 0.1134], [1.0745, 0.1434]], "one_layer_as_it_lies_in_the_joint": {"method": "HSE06 plus r²SCAN's spin–orbit shift", "band_gap_eV": 2.41}, "bilayer": {"method": "HSE06 plus r²SCAN's spin–orbit shift", "band_gap_eV": 2.11}}, "structure_before_relaxing": {"lattice_angstrom": [[4.8049, 0.0, 0.0], [0.0, 11.0642, 0.0], [0.0, 0.0, 34.56]], "symbols": ["Cd", "Br", "Br", "As", "Cd", "Hg", "Hg", "As", "As", "Hg", "Cd", "Hg", "As", "Br", "Br", "Cd", "Cd", "Br", "Br", "As", "Cd", "Hg", "Hg", "As", "As", "Hg", "Cd", "Hg", "As", "Br", "Br", "Cd"], "positions_angstrom": [[0.0, 0.856, 15.039], [0.0, 2.766, 17.023], [0.0, 2.766, 12.941], [2.402, 10.843, 14.724], [0.0, 4.677, 15.039], [2.402, 8.298, 14.825], [2.402, 0.0, 12.174], [2.402, 5.753, 14.724], [2.402, 0.221, 9.623], [2.402, 5.532, 12.174], [0.0, 10.209, 9.308], [2.402, 2.766, 9.522], [2.402, 5.311, 9.623], [0.0, 8.298, 7.324], [0.0, 8.298, 11.406], [0.0, 6.388, 9.308], [0.0, 0.856, 25.252], [0.0, 2.766, 27.236], [0.0, 2.766, 23.154], [2.402, 10.843, 24.937], [0.0, 4.677, 25.252], [2.402, 8.298, 25.038], [2.402, 0.0, 22.386], [2.402, 5.753, 24.937], [2.402, 0.221, 19.836], [2.402, 5.532, 22.386], [0.0, 10.209, 19.521], [2.402, 2.766, 19.735], [2.402, 5.311, 19.836], [0.0, 8.298, 17.537], [0.0, 8.298, 21.619], [0.0, 6.388, 19.521]], "layer": [0, 0, 0, 0, 0, 0, 0, 0, 0, 0, 0, 0, 0, 0, 0, 0, 1, 1, 1, 1, 1, 1, 1, 1, 1, 1, 1, 1, 1, 1, 1, 1]}, "structure": {"lattice_angstrom": [[4.689, 0.0, 0.0], [0.0, 10.9138, 0.0], [0.0, 0.0, 34.56]], "symbols": ["Cd", "Br", "Br", "As", "Cd", "Hg", "Hg", "As", "As", "Hg", "Cd", "Hg", "As", "Br", "Br", "Cd", "Cd", "Br", "Br", "As", "Cd", "Hg", "Hg", "As", "As", "Hg", "Cd", "Hg", "As", "Br", "Br", "Cd"], "positions_angstrom": [[0.0, 0.821, 15.248], [0.0, 2.728, 17.174], [0.0, 2.728, 13.176], [2.344, 10.677, 15.032], [0.0, 4.636, 15.248], [2.344, 8.185, 15.069], [2.344, -0.012, 12.528], [2.344, 5.694, 15.032], [2.344, 0.238, 10.028], [2.344, 5.468, 12.528], [0.0, 10.042, 9.758], [2.344, 2.728, 10.09], [2.344, 5.219, 10.028], [0.0, 8.185, 7.864], [0.0, 8.185, 11.895], [0.0, 6.328, 9.758], [0.0, 0.872, 24.807], [0.0, 2.728, 26.701], [0.0, 2.728, 22.671], [2.344, 10.676, 24.537], [0.0, 4.585, 24.807], [2.344, 8.185, 24.476], [2.344, 0.012, 22.037], [2.344, 5.695, 24.537], [2.344, 0.237, 19.534], [2.344, 5.445, 22.037], [0.0, 10.093, 19.318], [2.344, 2.728, 19.496], [2.344, 5.22, 19.534], [0.0, 8.185, 17.391], [0.0, 8.185, 21.389], [0.0, 6.278, 19.318]], "layer": [0, 0, 0, 0, 0, 0, 0, 0, 0, 0, 0, 0, 0, 0, 0, 0, 1, 1, 1, 1, 1, 1, 1, 1, 1, 1, 1, 1, 1, 1, 1, 1]}, "run_times": ["r²SCAN+rVV10 relaxation of the lattice in the DFT code, 2 runs (32 atoms): 1,211 to 1,482 s each on 16 vCPUs (Intel Xeon).", "r²SCAN+rVV10 relaxation, 3 runs (16 to 32 atoms): 55 to 366 s each on 16 vCPUs (AMD EPYC).", "r²SCAN+rVV10 single points, 27 runs (32 atoms): 121 to 2,020 s each on 16 vCPUs (AMD EPYC, Intel Xeon).", "r²SCAN+rVV10 band edges, 4 runs (16 to 32 atoms): 18 to 93 s each on 16 vCPUs (AMD EPYC).", "r²SCAN spin–orbit band edges, 2 runs (16 to 32 atoms): 203 to 1,694 s each on 60 vCPUs (AMD EPYC, Intel Xeon).", "HSE06 band edges, 2 runs (16 to 32 atoms): 446 to 9,175 s each on 16 vCPUs (AMD EPYC)."]}